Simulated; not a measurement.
{"series": "Core levels of the products of the adsorption of the compounds MMe3 on bare Ir(111)", "what_changes": "the central atom M", "about": "These values are gathered from the members' own records, and the series may have further members that aren't given here. A pair of members is compared in the methods that have both. The methods disagree on it if two put it in opposite orders, each by more than any stated margin, and it's otherwise too close to tell if one is within that margin. Signs are counted likewise. A percentage is null where the mean size is within the margin. Agreement between methods doesn't show that they're right.", "quantities": [{"quantity": "shift of the named atom's line from the free molecule's, in eV", "methods_and_checks": ["Plane-wave PAW DFT in VASP 6.6.1, as the difference of total energies with and without a core hole, corrected on a surface for the hole's periodic images. Each functional takes the same structure, which r²SCAN+rVV10 in our DFT code relaxed, mostly from a learned potential's proposal. Each element's binding energies are tied to one measured line, so the functionals' agreement on their size shows little, and it's their changes between members that test them. The runs have a frozen core, and on our test molecules r²SCAN's 2p shifts of Al, Si, P and S were on average 6 to 7% larger than all-electron PySCF's, by up to 0.6 eV, and some metals' were off by as large a share or more. A small shift whose initial- and final-state parts nearly cancel can be off by a larger one. A member with unlike atoms of an element gives the sort that its note names. Unless the quantity names an element, that atom can be of another element from one member to the next, as the one that binds comes first. Outside metals each face has its own zero, its vacuum level, so a change of binding energy between faces includes that of their potentials, and spectra wouldn't show it as it stands. Members can differ in their site and coverage, and their own records have the known errors."], "members": [{"member": "BMe3", "note": "1s of B in C2H6B, bonded to 2 C, and to 3 Ir of the surface; counted from free BMe3's B bonded to 3 C; its sort is unchecked against measurements", "r²SCAN": -1.97, "RPBE": -2.07, "PBEsol": -1.79}, {"member": "GaMe3", "note": "2p3/2 of Ga in CH3Ga, bonded to C, and to 3 Ir of the surface; counted from free GaMe3's Ga bonded to 3 C; its sort is unchecked against measurements", "r²SCAN": -1.49, "RPBE": -1.52, "PBEsol": -1.31}, {"member": "InMe3", "note": "3d5/2 of In in CH3In, bonded to C, and to 3 Ir of the surface; counted from free InMe3's In bonded to 3 C; its sort is unchecked against measurements", "r²SCAN": -1.15, "RPBE": -1.22, "PBEsol": -1.04}], "agreement": {"margin": 0.1, "all methods": {"on_each_member's_sign": {"agree": 3, "disagree": 0}, "on_each_pair's_order": {"agree": 3, "disagree": 0}}, "RPBE against r²SCAN": {"on_each_member's_sign": {"agree": 3, "disagree": 0}, "on_each_pair's_order": {"agree": 3, "disagree": 0}, "mean_difference": -0.0667, "mean_absolute_difference_as_percent_of_the_mean_size": 4.3, "mean_absolute_difference_in_changes_between_members_as_percent_of_their_mean_size": 8.5}, "PBEsol against r²SCAN": {"on_each_member's_sign": {"agree": 3, "disagree": 0}, "on_each_pair's_order": {"agree": 3, "disagree": 0}, "mean_difference": 0.157, "mean_absolute_difference_as_percent_of_the_mean_size": 10.2, "mean_absolute_difference_in_changes_between_members_as_percent_of_their_mean_size": 8.5}}}, {"quantity": "C 1s binding energy from the Fermi level, in eV", "methods_and_checks": ["Plane-wave PAW DFT in VASP 6.6.1, as the difference of total energies with and without a core hole, corrected on a surface for the hole's periodic images. Each functional takes the same structure, which r²SCAN+rVV10 in our DFT code relaxed, mostly from a learned potential's proposal. Each element's binding energies are tied to one measured line, so the functionals' agreement on their size shows little, and it's their changes between members that test them. The runs have a frozen core, and on our test molecules r²SCAN's 2p shifts of Al, Si, P and S were on average 6 to 7% larger than all-electron PySCF's, by up to 0.6 eV, and some metals' were off by as large a share or more. A small shift whose initial- and final-state parts nearly cancel can be off by a larger one. A member with unlike atoms of an element gives the sort that its note names. Unless the quantity names an element, that atom can be of another element from one member to the next, as the one that binds comes first. Outside metals each face has its own zero, its vacuum level, so a change of binding energy between faces includes that of their potentials, and spectra wouldn't show it as it stands. Members can differ in their site and coverage, and their own records have the known errors."], "members": [{"member": "BMe3", "note": "1s of C in CH3, bonded to 3 H, and to 2 Ir of the surface; its sort is unchecked against measurements", "r²SCAN": 283.99, "RPBE": 284.05, "PBEsol": 284.1}, {"member": "GaMe3", "note": "1s of C in CH3, bonded to 3 H, and to Ir of the surface; its sort is unchecked against measurements", "r²SCAN": 282.68, "RPBE": 282.8, "PBEsol": 282.8}, {"member": "InMe3", "note": "1s of C in CH3, bonded to 3 H, and to Ir of the surface; its sort is unchecked against measurements", "r²SCAN": 282.73, "RPBE": 282.84, "PBEsol": 282.84}], "agreement": {"margin": 0.1, "all methods": {"on_each_member's_sign": {"agree": 3, "disagree": 0}, "on_each_pair's_order": {"agree": 2, "disagree": 0, "too_close_to_tell": 1}}, "RPBE against r²SCAN": {"on_each_member's_sign": {"agree": 3, "disagree": 0}, "on_each_pair's_order": {"agree": 2, "disagree": 0, "too_close_to_tell": 1}, "mean_difference": 0.0967, "mean_absolute_difference_as_percent_of_the_mean_size": 0.0, "mean_absolute_difference_in_changes_between_members_as_percent_of_their_mean_size": 4.6}, "PBEsol against r²SCAN": {"on_each_member's_sign": {"agree": 3, "disagree": 0}, "on_each_pair's_order": {"agree": 2, "disagree": 0, "too_close_to_tell": 1}, "mean_difference": 0.113, "mean_absolute_difference_as_percent_of_the_mean_size": 0.0, "mean_absolute_difference_in_changes_between_members_as_percent_of_their_mean_size": 0.8}}}, {"quantity": "shift from the substrate's own line, of a surface atom that the species has changed, in eV", "methods_and_checks": ["Plane-wave PAW DFT in VASP 6.6.1, as the difference of total energies with and without a core hole, corrected on a surface for the hole's periodic images. Each functional takes the same structure, which r²SCAN+rVV10 in our DFT code relaxed, mostly from a learned potential's proposal. Each element's binding energies are tied to one measured line, so the functionals' agreement on their size shows little, and it's their changes between members that test them. The runs have a frozen core, and on our test molecules r²SCAN's 2p shifts of Al, Si, P and S were on average 6 to 7% larger than all-electron PySCF's, by up to 0.6 eV, and some metals' were off by as large a share or more. A small shift whose initial- and final-state parts nearly cancel can be off by a larger one. A member with unlike atoms of an element gives the sort that its note names. Unless the quantity names an element, that atom can be of another element from one member to the next, as the one that binds comes first. Outside metals each face has its own zero, its vacuum level, so a change of binding energy between faces includes that of their potentials, and spectra wouldn't show it as it stands. Members can differ in their site and coverage, and their own records have the known errors."], "members": [{"member": "BMe3", "note": "4f7/2 of surface Ir bonded to 9 Ir, and to C and B of the species; its sort is unchecked against measurements", "r²SCAN": -0.25, "RPBE": -0.24, "PBEsol": -0.25}, {"member": "GaMe3", "note": "4f7/2 of surface Ir bonded to 9 Ir, and to C of the species; its sort is unchecked against measurements", "r²SCAN": -0.32, "RPBE": -0.31, "PBEsol": -0.31}, {"member": "InMe3", "note": "4f7/2 of surface Ir bonded to 9 Ir, and to C of the species; its sort is unchecked against measurements", "r²SCAN": -0.31, "RPBE": -0.31, "PBEsol": -0.31}], "agreement": {"margin": 0.1, "all methods": {"on_each_member's_sign": {"agree": 3, "disagree": 0}, "on_each_pair's_order": {"agree": 0, "disagree": 0, "too_close_to_tell": 3}}, "RPBE against r²SCAN": {"on_each_member's_sign": {"agree": 3, "disagree": 0}, "on_each_pair's_order": {"agree": 0, "disagree": 0, "too_close_to_tell": 3}, "mean_difference": 0.00667, "mean_absolute_difference_as_percent_of_the_mean_size": 2.3, "mean_absolute_difference_in_changes_between_members_as_percent_of_their_mean_size": null}, "PBEsol against r²SCAN": {"on_each_member's_sign": {"agree": 3, "disagree": 0}, "on_each_pair's_order": {"agree": 0, "disagree": 0, "too_close_to_tell": 3}, "mean_difference": 0.00333, "mean_absolute_difference_as_percent_of_the_mean_size": 1.1, "mean_absolute_difference_in_changes_between_members_as_percent_of_their_mean_size": null}}}]}